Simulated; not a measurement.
{"formula": "Gd6IrO12", "space_group": "R-3", "property": "vacancy", "of": {"defect": "O vacancy", "site": ["O", "18f", 0.0345, 0.2247, 0.4019], "charge": 0}, "method": {"name": "r²SCAN supercell, relaxed in a fixed cell", "program": "dft", "known_error": "In 25 pure metals the vacancy's energy was 0.3 eV from the measured one on average and up to 1.1 eV off, and O's in twelve oxides 0.8 eV and up to 1.9; no alloy or metallic compound was checked, and of magnetic compounds only two oxides, whose O vacancies were 0.3 and 0.9 eV too high."}, "notes": ["It is in an antiferromagnetic supercell of 76 atoms that repeats every 9.9 Å.", "In the compound the chemical potential of O is at most its element's, and wherever it is lower, the vacancy costs less by as much.", "Only the neutral defect was calculated, though in a crystal with a gap a charged one may cost less.", "An element's sites are numbered in the order in which the structure lists them.", "The values leave out spin–orbit coupling.", "The remaining notes are on the crystal's structure and ground state.", "With spin–orbit coupling a gap in r²SCAN is usually too narrow, so it needn't be nearer the real one than the gap without.", "The magnetic orders were compared without spin–orbit coupling, which is strong on Ir, and can change which is lowest.", "r²SCAN can choose the wrong magnetic order, or give one to a crystal that really has none."], "caution": "The crystal's structure or ground state is in some doubt; see the notes after the results.", "values": {"formation_energy_with_its_atom_put_in_its_element_eV": 2.59, "the_same_with_no_atom_moved_eV": 4.94, "element_as": "O₂ molecules", "change_of_net_moment_muB": null}, "structure": {"cell": {"a": 9.893, "c": 9.455}, "sites": [["Gd", "18f", 0.0447, 0.2558, 0.6452], ["Ir", "3a", 0, 0, 0], ["O", "18f", 0.0345, 0.2247, 0.4019], ["O", "18f", 0.0418, 0.1839, 0.8904]], "relaxed_in": "r²SCAN", "starting_structure": "a guess, made by putting other elements into another crystal's structure, and relaxing or resizing it with learned potentials"}, "ground_state": {"method": "r²SCAN", "program": "dft", "energy_above_hull_meV_per_atom": 0, "magnetic_order": "antiferromagnetic"}, "notes_on_the_results": {"notes": ["Of the sites that DFT relaxed, the cheapest is O1.", "Relaxing moves the nearest atoms: 4 Gd by 0.11 to 0.34 Å outwards.", "It has a net moment of 0.46 μB. This cell's electrons don't divide between the spins in whole numbers, as a lone defect's would, so its moment is unsure. The crystal's gap in r²SCAN is 1.02 eV, and the vacancy leaves 1.0 electrons in it, about 0.4 eV above the valence band, and 2.0 electrons in levels about 0.1 eV under the conduction band. Further filled levels lie up to about 0.2 eV above the valence band. In so small a cell, the vacancy's energy can lie 0.5 eV from a lone one's.", "A learned potential (PET-OMat) gave DFT its first guesses, and found no other low minimum by pushing the atoms around this vacancy. From the undistorted crystal, DFT reached the same energy. Also relaxed: O2, 0.50 eV higher (its largest move is O's 0.28 Å and its highest filled level lies about 0.9 eV above the valence band).", "The remaining notes are on the crystal's structure and ground state.", "The ground state's band edges weren't searched for again with spin–orbit coupling, so its gap with that may be too wide.", "Without a U, the gap in r²SCAN of a compound with moments on an open d shell can be several times too narrow."]}, "run_times": {"this_property": ["The learned potential PET-OMat, relaxations of a supercell with a vacancy (75 atoms, 2 defect positions): 53 s on 16 vCPUs (AMD EPYC).", "r²SCAN relaxation in a fixed cell, 4 runs (2×2×2 k-mesh, spin-polarised): from 93 s (76 atoms, 5 steps) to 3.4 min (75 atoms, 9 steps) on 16 vCPUs (AMD EPYC), summing to 10 min.", "r²SCAN single point, 8 runs (spin-polarised): from 10 s (38 atoms, 16 k-points) to 2.2 min (75 atoms, 16 k-points) on 16 vCPUs (AMD EPYC), summing to 8.1 min.", "Together these used 5.1 vCPU-hours.", "Its runs, timed or not, include those on the perfect crystal, but not any shared ones behind its element's energy."]}}